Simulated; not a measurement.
{"formula": "Pr3Pt2", "space_group": "R-3", "property": "relaxed structure and formation energy", "method": {"name": "r²SCAN", "program": "our DFT code", "known_error": "On compounds of trivalent lanthanides with 4f in the core in our tests, it missed measured volumes by 1.5% and five formation enthalpies by 0.1 eV per atom on average. Its competing phases and elements may have used one too. Put on one zero, their energies agreed within 0.13 meV per atom in nine of ten, but about one magnetic run in fifty ended in another state."}, "notes": ["A learned potential took the relaxation's first steps, and DFT finished it. No distortion of lower symmetry was looked for, except any that an order of spins or orbitals brings, so the crystal may be unstable against one.", "The values with spin–orbit coupling rest on a further run, with no atom moved. All the others leave it out. The coupling's change in the states at the Fermi level is from a coarse mesh of k-points, which in our tests left it up to 0.06 per eV per atom off.", "The hull is built from a list of measured and predicted phases of these elements, in the same method. Most of those were relaxed by a learned potential and then loosely by DFT, which in a few left the potential's cell as it was.", "The states at the Fermi level are averaged over about 0.1 eV.", "A label such as Pr1 counts that element's sites, in the structure's order.", "The formation energy is relative to double hcp Pr and fcc Pt.", "Our list of phases has no other structure of this formula, so none was compared.", "Pr is calculated as trivalent, with its 4f electrons held in the core, so their moment and levels are left out. Its PAW file is pslibrary's, regenerated with an added f projector that was set by agreement with VASP.", "Holding 4f in the core leaves false steps in formation energy from one lanthanide to the next. The energy above the hull mostly cancels these steps. A frozen 4f shell overstates the lanthanides' contraction. In our r²SCAN tests against measured cells, insulators' volumes were typically 2% too large with Pr or Nd and 1 to 2% too small with Dy to Tm, against 0.5% too large with Y, La or Lu.", "Its values with spin–orbit coupling are our DFT code's without it, plus the changes that VASP finds in r²SCAN, since our DFT code can't add it with our PAW files that hold 4f electrons in the core."], "values": {"formation_energy_eV_per_atom": -0.992, "energy_above_hull_meV_per_atom": 9, "band_gap_eV": 0.0, "states_at_fermi_level_per_eV_per_atom": 0.91, "unenhanced_sommerfeld_coefficient_mJ_per_K2_per_mol_of_atoms": 2.14, "density_g_per_cm3": 9.93, "volume_Å3_per_atom": 27.18, "magnetic_order_without_4f_moments": "none", "formation_energy_with_spin_orbit_eV_per_atom": -0.982, "band_gap_with_spin_orbit_eV": 0.0, "states_at_fermi_level_with_spin_orbit_per_eV_per_atom": 0.88, "dimensions_of_bonding": 3, "is_polar": false, "nearest_neighbours_Å": {"Pr–Pt": 2.98}, "neighbours": {"Pr1": "6 Pt at 3.12 Å and 8 Pr (2 at 3.43 and 6 at 3.61 Å)", "Pr2": "6 Pt (3 at 2.98 and 3 at 3.19 Å) and 4 Pr (1 at 3.43 and 3 at 3.66 Å)", "Pr3": "5 Pt at 2.99 to 3.36 Å and 8 Pr at 3.61 to 3.99 Å", "Pt": "8 Pr at 2.98 to 3.36 Å and 1 Pt at 3.08 Å"}, "lowest_mixture_of_other_formulas": [{"formula": "Pr2Pt", "space_group": "Pnma", "share_of_atoms": 0.6, "formation_energy_eV_per_atom": -0.86, "structure_is_by_analogy": true}, {"formula": "PrPt", "space_group": "Pnma", "share_of_atoms": 0.4, "formation_energy_eV_per_atom": -1.211, "structure_is_from": "the Materials Project"}], "energy_above_that_mixture_meV_per_atom": 9}, "structure": {"cell": {"a": 9.056, "c": 17.221}, "sites": [["Pr", "3a", 0, 0, 0], ["Pr", "6c", 0, 0, 0.1994], ["Pr", "18f", 0.0127, 0.2589, 0.5919], ["Pt", "18f", 0.018, 0.6126, 0.5703]], "relaxed_in": "r²SCAN", "before_relaxation": {"source": "a calculated one from the Materials Project", "space_group": "R-3", "cell": {"a": 9.055, "c": 17.217}, "sites": [["Pr", "3a", 0, 0, 0], ["Pr", "6c", 0, 0, 0.199], ["Pr", "18f", 0.0127, 0.2591, 0.5918], ["Pt", "18f", 0.0178, 0.6128, 0.5705]]}}, "notes_on_the_results": {"notes": ["The relaxed crystal is itself among the listed phases, one from the Materials Project, and the Materials Project or the COD lists a sample in its space group.", "No lower state came from starting with parallel or opposed spins."]}, "run_times": {"relaxation_and_ground_state": ["Our DFT code, r²SCAN single point, 2 runs (15 atoms): 16 s (80 k-points, light settings) and 55 s (3×3×3 k-mesh, spin-polarised) on 4 vCPUs (AMD EPYC).", "Our DFT code, r²SCAN single point, 17 runs (15 atoms): from 13 s to 47 s (both of those: 80 k-points, spin-polarised, light settings) on 16 vCPUs, summing to 6.0 min.", "Our DFT code, r²SCAN relaxation (15 atoms, 5×5×5 k-mesh, 5 steps): 17 s on 16 vCPUs (AMD EPYC).", "Our DFT code, r²SCAN single point with band energies (15 atoms, 5×5×5 k-mesh, bands at 112 k-points): 22 s on 16 vCPUs (AMD EPYC)."]}}